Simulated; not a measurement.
{"formula": "HfTi2NiIr2Al3", "space_group": "Amm2", "property": "relaxed structure and formation energy", "method": {"name": "r²SCAN", "program": "dft", "known_error": "On alloys and other crystals with few anions or none in our tests, it missed measured formation enthalpies by 0.05 eV per atom and volumes by 1.5% on average. Its competing phases and elements may have used any of our builds. Put on one zero, their energies agreed within 0.13 meV per atom in nine of ten, but about one magnetic run in fifty ended in another state."}, "notes": ["A learned potential took the relaxation's first steps, and DFT finished it. No distortion of lower symmetry was looked for, except any that an order of spins or orbitals brings, so the crystal may be unstable against one.", "The values with spin–orbit coupling rest on a further run, with no atom moved. All the others leave it out.", "The hull is built from a list of measured and predicted phases of these elements, in the same method. Most of those were relaxed by a learned potential and then loosely by DFT, which in a few left the potential's cell as it was.", "In our tests the cohesive energies of 22 transition metals missed by 0.4 eV per atom on average, and a compound carries its elements' errors in proportion.", "The states at the Fermi level are averaged over about 0.1 eV.", "A label such as Al1 counts that element's sites, in the structure's order.", "The formation energy is relative to hcp Hf, ω-Ti (lower in r²SCAN than its usual form), ferromagnetic fcc Ni, fcc Ir and fcc Al.", "Our list of phases has no other structure of this formula, so none was compared."], "structure": {"cell": {"a": 3.092, "b": 12.489, "c": 7.13}, "sites": [["Hf", "2a", 0, 0, 0], ["Ti", "4d", 0, 0.1958, 0.4095], ["Ni", "2a", 0, 0, 0.6094], ["Ir", "4e", 0.5, 0.1702, 0.1095], ["Al", "2b", 0.5, 0, 0.3525], ["Al", "4e", 0.5, 0.133, 0.733]], "relaxed_in": "r²SCAN", "before_relaxation": {"source": "a calculated one from the Open Quantum Materials Database", "space_group": "Amm2", "cell": {"a": 3.093, "b": 12.571, "c": 7.159}, "sites": [["Hf", "2a", 0, 0, 0], ["Ti", "4d", 0, 0.1956, 0.4091], ["Ni", "2a", 0, 0, 0.6104], ["Ir", "4e", 0.5, 0.17, 0.1096], ["Al", "2b", 0.5, 0, 0.352], ["Al", "4e", 0.5, 0.134, 0.7332]]}}, "values": {"formation_energy_eV_per_atom": -0.857, "energy_above_hull_meV_per_atom": 31, "cohesive_energy_eV_per_atom": 5.9, "band_gap_eV": 0.0, "states_at_fermi_level_per_eV_per_atom": 0.16, "unenhanced_sommerfeld_coefficient_mJ_per_K2_per_mol_of_atoms": 0.37, "density_g_per_cm3": 9.63, "volume_Å3_per_atom": 15.3, "magnetic_order": "none", "formation_energy_with_spin_orbit_eV_per_atom": -0.858, "band_gap_with_spin_orbit_eV": 0.0, "states_at_fermi_level_with_spin_orbit_per_eV_per_atom": 0.17, "dimensions_of_bonding": 3, "is_polar": true, "nearest_neighbours_Å": {"Ni–Al": 2.4, "Ir–Al": 2.61, "Ti–Ir": 2.66, "Hf–Ir": 2.74}, "neighbours": {"Hf": "4 Ir at 2.74 Å, 1 Ni at 2.79 Å, 6 Al (2 at 2.95 and 4 at 2.96 Å) and 2 Hf at 3.09 Å", "Ti": "4 Ir (2 at 2.66 and 2 at 2.69 Å), 1 Ni at 2.83 Å, 6 Al (2 at 2.89 and 4 at 2.92 Å) and 2 Ti at 3.09 Å", "Ni": "6 Al (2 at 2.40 and 4 at 2.43 Å), 1 Hf at 2.79 Å and 2 Ti at 2.83 Å", "Ir": "3 Al (1 at 2.61, 1 at 2.72 and 1 at 2.74 Å), 4 Ti (2 at 2.66 and 2 at 2.69 Å), 2 Hf at 2.74 Å and 2 Ir at 3.09 Å", "Al1": "2 Ni at 2.40 Å (80° apart), 2 Ir at 2.74 Å, 4 Ti at 2.92 Å, 2 Hf at 2.95 Å and 4 Al (2 at 3.09 and 2 at 3.18 Å)", "Al2": "2 Ni at 2.43 Å, 2 Ir at 2.61 and 2.72 Å, 4 Ti (2 at 2.89 and 2 at 2.92 Å), 2 Hf at 2.96 Å and 3 Al (2 at 3.09 and 1 at 3.18 Å)"}, "shortest_distances_of_other_pairs_Å": {"Ni–Ni": 3.09, "Hf–Ti": 3.81}, "lowest_mixture_of_other_formulas": [{"formula": "Ti13Ir8Al9", "space_group": "R3m", "share_of_atoms": 0.476, "formation_energy_eV_per_atom": -0.921, "structure_is_by_analogy": true}, {"formula": "HfIrAl", "space_group": "Pnma", "share_of_atoms": 0.191, "formation_energy_eV_per_atom": -1.016, "structure_is_from": "OQMD"}, {"formula": "Hf3NiIr2Al3", "space_group": "P-62m", "share_of_atoms": 0.143, "formation_energy_eV_per_atom": -0.905, "structure_is_from": "OQMD"}, {"formula": "NiAl", "space_group": "Pm-3m", "share_of_atoms": 0.127, "formation_energy_eV_per_atom": -0.676, "structure_is_from": "the Materials Project"}, {"formula": "Ni2TiAl", "space_group": "Fm-3m", "share_of_atoms": 0.064, "formation_energy_eV_per_atom": -0.636, "structure_is_from": "the Materials Project"}], "energy_above_that_mixture_meV_per_atom": 31}, "notes_on_the_results": {"notes": ["No lower state came from starting with parallel spins."]}, "run_times": {"relaxation_and_ground_state": ["The learned potential PET-OMat, first guess at the structure, which DFT may not use (9 atoms): 10 s on 4 vCPUs (AMD EPYC).", "r²SCAN single point, 5 runs (9 atoms): from 13 s (275 k-points, light settings) to 30 s (660 k-points) on 4 vCPUs (AMD EPYC), summing to 2.0 min.", "r²SCAN relaxation (9 atoms, 288 k-points, 5 steps): 14 s on 16 vCPUs (AMD EPYC).", "r²SCAN single point with band energies (9 atoms, 336 k-points, bands at 258 k-points): 17 s on 16 vCPUs (AMD EPYC).", "r²SCAN single point with density of states (9 atoms, 150 k-points, 1,200-point k-mesh for the density of states): 11 s on 16 vCPUs (AMD EPYC).", "r²SCAN+SOC single point with density of states (9 atoms, 150 k-points, 1,200-point k-mesh for the density of states): 30 s on 16 vCPUs (AMD EPYC).", "Together these used 28 vCPU-minutes."]}}